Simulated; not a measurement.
{"material": "P6₃22 Ni₃N(0001) on P6/mmm NbAu₂(10-10)", "family": "joints between two conductors", "design": {"substrate": "NbAu2", "film": "Ni3N", "fit": 1}, "method": "One abrupt interface between two stoichiometric slabs in vacuum, at 0 K, with the film strained to the substrate. Indices are on the axes of each space group's standard setting. Each crystal was relaxed beforehand in r²SCAN+rVV10 in VASP. The learned potential PET-MAD ranked its faces and endings, and with D3 chose the arrangement, and but for magnetic metals and some other magnets set the film's thinning and inner displacements and each slab's far face, which DFT holds as they are. r²SCAN+rVV10 in our DFT code (PAW, 480 eV, dipole correction) relaxed up to 6 Å on each side of the interface, and the same atoms of each slab alone, for up to three pairs of endings. The values are those of the pair with the highest work of separation less the cost of its two cuts, which is the potential's less what the bare slabs gain in DFT.", "check_against_measurements": {"summary": "The works were compared with published values for 30 pairs. The 6 pairs of solid elements, whose values rest on estimated surface energies, were 0.27 J/m² off (root mean square), but the 24 of a metal on a carbide, nitride or boride, mostly measured as liquid drops and then raised by 28% (the median by which the solid metals' calculated surface energies exceed their liquids' measured surface tensions), were 1.3 J/m² too high on average, and their differences hardly beat predicting none (1.15 against 1.26 J/m²). The work functions of 41 faces, nearly all of elements, were 0.31 eV off, and 0.11 eV too low on average. Works between other compounds, and the distance, are unchecked. About a fifth of the library was added after this comparison: most of its magnets, ordered alloys and semimetals, every crystal of over 24 atoms, and those with Pr, Nd or a noble gas.", "properties": {"work of separation": {"bar": "missed, with an error in a change of 1.18 J/m², against a bar of 0.45 and 1.44 for predicting no change", "least_change_taken_as_resolved": "1.45 J/m²"}, "contact potential": {"bar": "missed, with an error in a change of 0.41 eV, against a bar of 0.30 and 0.82 for predicting no change", "least_change_taken_as_resolved": "0.45 eV"}}}, "warnings": ["Nothing tests how far the two crystals would react in time, or whether this interface could be grown. Other faces, endings or oxygen contents can give very different values."], "substrate": {"formula": "NbAu2", "space_group": "P6/mmm", "lattice_lengths_A": [4.65, 4.65, 2.733], "face": "(10-10)", "cells_in_the_ending": 1, "outer_planes_before_relaxing": "Nb, Au at 1.3 Å, Au at 2.7 Å", "on_the_relaxed_bare_face": "each element's outermost atom lies at a depth of 0.0 Å for Nb and 0.9 Å for Au", "bare_work_function_eV": 4.06}, "film": {"formula": "Ni3N", "space_group": "P6_322", "lattice_lengths_A": [4.57, 4.57, 4.228], "face": "(0001)", "cells_in_the_ending": 1, "outer_planes_before_relaxing": "Ni₃, N at 1.1 Å, Ni₃ at 2.1 Å", "on_the_relaxed_bare_face": "each element's outermost atom lies at a depth of 0.0 Å for Ni and 0.7 Å for N", "note": "The lattice lengths are the unstrained crystal's, and the bare levels the strained film's.", "bare_work_function_eV": 5.17}, "fit": "2 cells of Ni₃N(0001) on 3 of NbAu₂(10-10), with [11-20] along [1-210], in 38.1 Å² and 75 atoms; the film is strained by +3.6% and +1.8% in the plane and −2.9% along its normal", "values": {"work_of_separation_J_per_m2": 4.71, "shortest_distance_across_A": 2.42, "contact_potential_eV": 1.1}, "standard_errors": {}, "definitions": {"work_of_separation_J_per_m2": "The energy to part the interface into two relaxed slabs, with the film still strained.", "shortest_distance_across_A": "The shortest distance between an atom of the substrate and one of the film.", "contact_potential_eV": "The film's work function less the substrate's, on the bare faces that join."}, "search": ["the learned potential PET-MAD, with D3's dispersion, relaxed 48 placings of 6 pairs of endings, and has a work of separation of 5.03 J/m² for this one", "NbAu₂ ends, before relaxing and in one cell of its face, in Nb, Au at 1.3 Å, Au at 2.7 Å", "Ni₃N ends, before relaxing and in one cell of its face, in Ni₃, N at 1.1 Å, Ni₃ at 2.1 Å", "Ni₃N is chiral, and the search may have laid it in either hand"], "other_endings": ["in the same DFT with Ni₃N ending in N, Ni₃ at 1.1 Å, N at 2.1 Å, which ranks 0.23 J/m² behind: contact potential +1.44 eV and work of separation 4.47 J/m², with a bare work function of 5.51 eV for Ni₃N and N–Nb nearest across (its joined cell's furthest atom, of N, moved 0.15 Å)", "in the same DFT with NbAu₂ ending in Au, Nb at 1.3 Å, Au at 2.7 Å, which ranks 0.62 J/m² behind: contact potential −0.27 eV and work of separation 3.91 J/m², with a bare work function of 5.43 eV for NbAu₂ and Ni–Au nearest across (its joined cell's furthest atom, of Ni, moved 0.41 Å)"], "bonding": "shortest distance across 2.42 Å (Ni–Nb, the film's atom first); contacts within 1.17 times their covalent radii and 0.7 Å of both atoms' shortest: Ni–Nb 31.5 per nm² at 2.42–2.94 Å, N–Nb 2.6 per nm² at 2.54 Å, Ni–Au 15.7 per nm² at 2.77–2.89 Å", "structure": {"cell_A": [[0.0, 4.65, 0.0], [-8.2, 0.0, 0.0], [0.0, 0.0, 38.4]], "symbols": "Au Au Nb Au Au Nb Au Au Nb Au Au Nb Au Au Nb Au Au Nb Au Au Nb Au Au Nb Au Au Nb N Ni Ni Ni N Ni Ni Ni N Ni Ni Ni N Ni Ni Ni N Ni Ni Ni N Ni Ni Ni N Ni Ni Ni N Ni Ni Ni N Ni Ni Ni N Ni Ni Ni N Ni Ni Ni N Ni Ni Ni", "substrate_atoms": 27, "positions_from_the_learned_potential_A": [[-4.09, 0.0, 7.5], [-4.1, 2.33, 8.86], [-5.46, 0.0, 10.15], [-4.1, 2.33, 11.54], [-4.1, 4.65, 12.83], [-5.47, 2.33, 14.21], [-4.1, 4.65, 15.48], [-4.1, 2.32, 17.06], [-5.46, 0.03, 17.99], [-1.36, 0.0, 7.5], [-1.36, 2.33, 8.86], [-2.73, 0.0, 10.15], [-1.37, 2.33, 11.54], [-1.37, 4.65, 12.83], [-2.73, 2.33, 14.21], [-1.37, 4.65, 15.48], [-1.37, 2.32, 17.06], [-2.74, 4.63, 17.96], [-6.82, 0.0, 7.5], [-6.83, 2.33, 8.86], [-8.2, 0.0, 10.15], [-6.83, 2.33, 11.54], [-6.83, 4.65, 12.83], [-0.01, 2.33, 14.21], [-6.84, 0.02, 15.48], [-6.83, 2.35, 17.02], [-0.02, 0.02, 17.98], [-5.45, 0.62, 30.9], [-0.01, 3.71, 30.09], [-5.44, 3.72, 30.09], [-6.83, 1.34, 30.1], [-6.83, 2.92, 29.1], [-6.84, 4.47, 28.03], [-5.45, 2.17, 28.04], [-8.18, 2.12, 28.03], [-5.45, 0.6, 27.03], [-8.19, 3.71, 26.0], [-5.45, 3.69, 26.0], [-6.84, 1.36, 26.01], [-6.83, 2.92, 24.98], [-6.83, 4.48, 23.96], [-5.45, 2.14, 23.97], [-8.19, 2.11, 23.98], [-5.45, 0.59, 22.92], [-8.16, 3.63, 21.95], [-5.49, 3.65, 21.95], [-6.82, 1.38, 21.92], [-6.83, 2.87, 20.83], [-6.87, 4.55, 20.03], [-5.53, 2.31, 19.6], [-8.14, 2.27, 19.6], [-1.35, 2.94, 30.9], [-4.11, 1.39, 30.09], [-1.34, 1.39, 30.09], [-2.73, 3.66, 30.1], [-2.73, 0.59, 29.1], [-2.74, 2.14, 28.03], [-1.35, 4.49, 28.04], [-4.08, 4.45, 28.03], [-1.35, 2.92, 27.03], [-4.09, 1.39, 26.0], [-1.35, 1.37, 26.0], [-2.74, 3.68, 26.01], [-2.73, 0.59, 24.98], [-2.74, 2.15, 23.96], [-1.33, 4.5, 23.97], [-4.1, 4.46, 23.96], [-1.36, 2.93, 22.96], [-4.13, 1.45, 21.88], [-1.34, 1.44, 21.85], [-2.74, 3.72, 22.0], [-2.74, 0.65, 20.91], [-2.79, 2.01, 19.61], [-1.34, 4.37, 20.05], [-4.11, 4.36, 20.04]], "relaxed_positions_A": [[-4.09, 0.0, 7.5], [-4.1, 2.33, 8.86], [-5.46, 0.0, 10.15], [-4.1, 2.33, 11.54], [-4.1, 4.65, 12.83], [-5.47, 2.34, 14.23], [-4.09, 4.67, 15.5], [-4.09, 2.35, 17.05], [-5.45, 0.02, 17.97], [-1.36, 0.0, 7.5], [-1.36, 2.33, 8.86], [-2.73, 0.0, 10.15], [-1.37, 2.33, 11.54], [-1.37, 4.65, 12.83], [-2.73, 2.32, 14.24], [-1.37, 4.66, 15.51], [-1.36, 2.34, 17.09], [-2.73, 4.7, 18.09], [-6.82, 0.0, 7.5], [-6.83, 2.33, 8.86], [-8.2, 0.0, 10.15], [-6.83, 2.33, 11.54], [-6.83, 4.65, 12.83], [0.0, 2.33, 14.23], [-6.83, 0.01, 15.48], [-6.83, 2.33, 17.01], [-0.01, 0.01, 17.98], [-5.47, 0.59, 30.84], [-0.03, 3.69, 30.03], [-5.46, 3.69, 30.03], [-6.85, 1.31, 30.04], [-6.85, 2.89, 29.04], [-6.86, 4.44, 27.97], [-5.47, 2.14, 27.98], [-8.2, 2.1, 27.98], [-5.47, 0.57, 26.97], [-8.21, 3.69, 25.95], [-5.47, 3.67, 25.94], [-6.86, 1.33, 25.95], [-6.85, 2.89, 24.92], [-6.83, 4.46, 23.92], [-5.46, 2.11, 23.92], [-8.23, 2.09, 23.92], [-5.44, 0.58, 22.86], [-8.13, 3.58, 21.93], [-5.5, 3.6, 21.93], [-6.88, 1.3, 21.89], [-6.81, 2.79, 20.8], [-6.85, 4.46, 20.03], [-5.5, 2.21, 19.58], [-8.14, 2.19, 19.57], [-1.37, 2.92, 30.84], [-4.13, 1.36, 30.03], [-1.36, 1.37, 30.03], [-2.75, 3.64, 30.04], [-2.75, 0.57, 29.04], [-2.76, 2.12, 27.97], [-1.37, 4.47, 27.98], [-4.1, 4.42, 27.98], [-1.37, 2.9, 26.97], [-4.11, 1.36, 25.95], [-1.37, 1.34, 25.94], [-2.76, 3.66, 25.95], [-2.75, 0.57, 24.92], [-2.76, 2.12, 23.87], [-1.36, 4.49, 23.87], [-4.1, 4.44, 23.88], [-1.39, 2.91, 22.88], [-4.12, 1.44, 21.81], [-1.44, 1.47, 21.71], [-2.74, 3.73, 21.87], [-2.73, 0.63, 20.57], [-2.88, 2.3, 19.55], [-1.19, 4.34, 20.08], [-4.29, 4.4, 20.07]], "largest_force_eV_per_A": 0.038}, "run_times": ["structure search with the learned potential PET-MAD and D3 (75 atoms): 163 s on 16 vCPUs (AMD EPYC).", "r²SCAN+rVV10 relaxation of a slab in our DFT code, 7 runs (27 to 75 atoms): 31 to 398 s each on 16 vCPUs (AMD EPYC, Intel Xeon).", "r²SCAN+rVV10 single point of a slab in our DFT code, 7 runs (27 to 75 atoms): 28 to 202 s each on 16 vCPUs (AMD EPYC, Intel Xeon)."]}